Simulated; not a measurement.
{"formula": "CsTiBr4", "space_group": "C2/c", "property": "electric field gradients and quadrupole couplings", "method": {"name": "r²SCAN+U+rVV10 (U = 1.4 eV on Ti)", "program": "dft", "known_error": "In our tests on 74 crystals, none a known magnet or with a U, 83 quadrupole couplings lay typically 10% from the measured ones, but small ones can be far off, and in four salts with nearly degenerate d orbitals Fe's Mössbauer splittings were mostly 1.6 to 3 times too large."}, "notes": ["The gradients are for atoms at rest. Vzz is the tensor's principal value of largest size. A coupling is the size of eQVzz/h, for the isotope's tabulated quadrupole moment Q (Stone, IAEA, INDC(NDS)-0833, 2021). A site's number counts its element's sites in the structure's order.", "The gradients are those of the magnetic state, whose order, uneven filling of the orbitals or slight distortion can give a site a gradient or an asymmetry that the structure's symmetry forbids. Where it makes a site's atoms differ, the largest is given. An NQR line leaves out the hyperfine field of that order, which would split it.", "The remaining notes are on the crystal's structure and ground state.", "In our tests on five chlorides and bromides, the gap in r²SCAN with a U was up to 1.5 eV too narrow.", "r²SCAN+U+rVV10 can choose the wrong magnetic order, or give one to a crystal that really has none.", "A U can give moments to a compound with one d electron that really has none, as it does the metal SrVO₃, and VO₂, whose ions really pair."], "caution": "Some of these results are doubtful; see the notes after them.", "structure": {"cell": {"a": 8.478, "b": 13.867, "c": 7.964, "beta": 106.66}, "sites": [["Cs", "4e", 0, 0.167, 0.25], ["Ti", "4e", 0, 0.4897, 0.25], ["Br", "8f", 0.0055, 0.3717, 0.5287], ["Br", "8f", 0.1977, 0.0405, 0.6619]], "relaxed_in": "r²SCAN+U+rVV10 (U = 1.4 eV on Ti)", "starting_structure": "a calculated one from the Alexandria database"}, "values": {"sites": {"Cs": {"Vzz_1e21_V_per_m2": -4.2, "asymmetry": 0.97, "isotope": "133Cs", "quadrupole_coupling_size_MHz": 0.348, "highest_NQR_line_MHz": 0.067}, "Ti": {"Vzz_1e21_V_per_m2": 3.15, "asymmetry": 0.24, "isotope": "49Ti", "quadrupole_coupling_size_MHz": 18.8, "highest_NQR_line_MHz": 4.01}, "Br1": {"Vzz_1e21_V_per_m2": -16.1, "asymmetry": 0.54, "Vzz_axis": "at 89° to its shortest bond (to Ti)", "isotope": "79Br", "quadrupole_coupling_size_MHz": 120, "highest_NQR_line_MHz": 62.8}, "Br2": {"Vzz_1e21_V_per_m2": 15.8, "asymmetry": 0.3, "Vzz_axis": "towards a neighbouring Ti", "isotope": "79Br", "quadrupole_coupling_size_MHz": 118, "highest_NQR_line_MHz": 59.8}}}, "ground_state": {"method": "r²SCAN+U+rVV10", "program": "dft", "energy_above_hull_meV_per_atom": 82, "magnetic_order": "ferromagnetic", "kind_of_order_is_decided_in_this_method": false}, "notes_on_the_results": {"notes": ["By Löwdin's projections, Br1's p orbital along the axis of Vzz holds 1.89 electrons, and the two across it 1.77 each on average; Br2's p orbital along the axis of Vzz holds 1.71 electrons, and the two across it 1.85 each on average. These counts move charge from anions to cations, so they compare only between sites with like neighbours, and to about 0.03 electron. In our tests an imbalance of under 0.2 electron followed the gradient poorly.", "Where the asymmetry is near 1, Vzz's sign and axis say little.", "The remaining notes are on the crystal's structure and ground state.", "The crystal's relaxation moved far from the starting structure.", "The magnetic order is undecided, since the lowest states are too close to rank with confidence.", "The electrons with a U may settle in several states, and this is the lowest that a search found in this cell."]}, "run_times": {"this_property": ["r²SCAN+U+rVV10 single point with electric field gradients (12 atoms, 96 k-points, spin-polarised): 35 s on 16 vCPUs (Intel Xeon).", "r²SCAN+U+rVV10 single point (12 atoms, 96 k-points, spin-polarised): 31 s on 16 vCPUs (AMD EPYC).", "Together these used 18 vCPU-minutes."]}}